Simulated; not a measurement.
{"formula": "BaSrMn2O6", "space_group": "P6_3/mmc", "property": "effective masses", "method": {"name": "r²SCAN+U without spin–orbit coupling or phonons, as the bare bands' conductivity masses, averaged over each edge's carriers at 300 K", "program": "The DFT code and BoltzTraP2 26.3.1", "known_error": "We have no test on magnets, whose masses depend strongly on the functional and the U."}, "notes": ["A carrier's mass is the harmonic mean over directions.", "The distance to the next band is the least at one k-point, among the states within 0.1 eV of the edge.", "The moments are held in their order, which a real crystal may have lost at 300 K. Another order, even of nearly the same energy, can halve or double a heavy mass.", "These masses can depend strongly on the U, and with the same U two codes differed by a quarter in one of our tests. Real carriers in such a crystal may hop as small polarons, which are left out.", "The remaining notes are on the crystal's structure and ground state.", "In our tests on oxides, the gap in r²SCAN with a U missed measured ones by 0.5 eV on average, and was about as often too wide as too narrow.", "r²SCAN+U can choose the wrong magnetic order, or give one to a crystal that really has none."], "caution": "Some of these results are doubtful; see the notes after them.", "structure": {"cell": {"a": 5.566, "c": 9.108}, "sites": [["Ba", "2a", 0, 0, 0], ["Sr", "2c", "1/3", "2/3", 0.25], ["Mn", "4f", "1/3", "2/3", 0.6122], ["O", "6g", 0.5, 0, 0], ["O", "6h", 0.8146, 0.6292, 0.25]], "relaxed_in": "r²SCAN+U (U = 1.7 eV on Mn)", "starting_structure": "a calculated one from the Materials Project"}, "values": {"electron_mass_mₑ": 2.1, "electron_masses_by_direction_mₑ": {"in the ab plane": 3.2, "along c": 1.2}, "electron_density_of_states_mass_mₑ": 3.2, "effective_density_of_conduction_states_at_300_K_per_cm3": 1.4e+20, "conduction_bottom_at": "Γ", "distance_to_the_next_conduction_band_of_its_spin_eV": 0.0, "hole_mass_mₑ": 2.0, "hole_masses_by_direction_mₑ": {"in the ab plane": 1.7, "along c": 2.8}, "hole_density_of_states_mass_mₑ": 1.8, "effective_density_of_valence_states_at_300_K_per_cm3": 6.1e+19, "valence_top_at": "Γ", "distance_to_the_next_valence_band_of_its_spin_eV": 0.16}, "ground_state": {"method": "r²SCAN+U", "program": "dft", "energy_above_hull_meV_per_atom": 2, "magnetic_order": "antiferromagnetic"}, "notes_on_the_results": {"notes": ["Two bands of one spin meet at the conduction bottom."]}, "run_times": {"this_property": ["r²SCAN+U single point with band energies, 5 runs (20 atoms, 196 k-points, spin-polarised): from 27 s (bands at 30 k-points) to 1.7 min (bands at 320 k-points) on 16 vCPUs (AMD EPYC), summing to 4.8 min.", "BoltzTraP2, band interpolation and Boltzmann transport (20 atoms, 22 bands, 144 irreducible k-points): 13 s on 4 vCPUs (Intel Xeon).", "Together these used 78 vCPU-minutes."]}}